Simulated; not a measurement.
{"formula": "Sb2OSe2", "space_group": "C2/m", "property": "Seebeck coefficient against doping and temperature", "of": {"carriers": "electrons"}, "method": {"name": "Boltzmann equation at a constant relaxation time, on HSE06's bands with spin–orbit coupling, as our own script fitted them to its levels and r²SCAN's", "program": "The DFT code and BoltzTraP2 26.3.1", "known_error": "In our only tests with gaps over 1 eV in r²SCAN, on three oxides and TiCoSb, whose gaps reach 2.2 eV, it fell short of all 14 measured coefficients, typically by a third. Our checks add no k-points between the lines that a note describes, so a value can occasionally be off by several times what they show, above all where many bands cross near an edge, as in a supercell."}, "notes": ["Each mass is that of one parabolic band with as many electrons and the same conductivity or Seebeck coefficient.", "While one sign of carrier conducts, the coefficient depends on how the relaxation time changes with energy, and not on its length. The second set of values has scattering in proportion to the density of states, which in doped crystals missed measurements by more, nearly always falling short, and sometimes had the wrong sign.", "The highest power factor is sought among the dopings of 10¹⁷ to 10²¹ per cm³ that give the coefficient the carriers' own sign, and leave the Fermi level within 0.5 eV of the gap.", "Doping only moves the Fermi level in the static crystal's bands, which is crude at 10²¹ per cm³. Phonon drag and polarons are left out, and whether the crystal can be so doped or so heated isn't calculated.", "The remaining notes are on the crystal's structure and ground state.", "Without spin–orbit coupling, a narrow gap in r²SCAN+rVV10 of a compound of Sb, Te, Hg or Tl can be too wide as well as too narrow."], "caution": "Some of these results are doubtful; see the notes after them.", "values": {"net_doping_per_cm3": [1e+18, 1e+19, 1e+20, 1e+21], "seebeck_coefficient_microvolt_per_K": {"300 K": [-536, -341, -158, -15], "600 K": [-606, -408, -211, -30], "900 K": [-634, -438, -239, -46]}, "seebeck_coefficient_with_scattering_by_density_of_states_microvolt_per_K": {"300 K": [-466, -277, -143, -16], "600 K": [-592, -396, -212, -30], "900 K": [-637, -440, -245, -41]}, "seebeck_coefficient_by_axis_microvolt_per_K": {"best conducting": {"300 K": [-539, -343, -159, -14], "600 K": [-606, -408, -210, -28], "900 K": [-635, -437, -238, -43]}, "second": {"300 K": [-526, -334, -175, -25], "600 K": [-635, -437, -244, -50], "900 K": [-657, -476, -278, -79]}, "third": {"300 K": [-435, -240, null, null], "600 K": [null, null, null, null], "900 K": [null, null, null, null]}}, "conductivity_over_relaxation_time_1e18_per_ohm_m_s": {"300 K": [0.07, 0.7, 6.9, 65], "600 K": [0.069, 0.69, 6.9, 64], "900 K": [0.069, 0.68, 6.8, 63]}, "conductivity_over_relaxation_time_by_axis_1e18_per_ohm_m_s": {"best conducting": {"300 K": [0.2, 2.0, 20, 180], "600 K": [0.2, 2.0, 20, 180], "900 K": [0.2, 1.9, 19, 170]}, "second": {"300 K": [0.0075, 0.073, 0.69, 15], "600 K": [0.0082, 0.082, 0.85, 15], "900 K": [0.0096, 0.095, 0.99, 15]}, "third": {"300 K": [0.0047, 0.043, null, null], "600 K": [null, null, null, null], "900 K": [null, null, null, null]}}, "undoped_seebeck_coefficient_microvolt_per_K": {"900 K": -579}, "undoped_seebeck_coefficient_with_scattering_by_density_of_states_microvolt_per_K": {"900 K": -820}, "undoped_seebeck_coefficient_by_axis_microvolt_per_K": {"best conducting": {"900 K": -800}, "second": {"900 K": 230}, "third": {"900 K": 835}}, "undoped_conductivity_over_relaxation_time_1e18_per_ohm_m_s": {"900 K": 0.0064}, "undoped_conductivity_over_relaxation_time_by_axis_1e18_per_ohm_m_s": {"best conducting": {"900 K": 0.016}, "second": {"900 K": 0.0018}, "third": {"900 K": 0.0014}}, "undoped_carriers_of_each_sign_per_cm3": {"900 K": 7.9e+16}, "fermi_level_above_the_conduction_band_bottom_eV": {"300 K": [-0.09, -0.03, 0.05, 0.39], "600 K": [-0.23, -0.11, 0.02, 0.39], "900 K": [-0.4, -0.22, -0.02, 0.39]}, "conductivity_mass_in_electron_masses": {"300 K": [0.4, 0.4, 0.41, 0.44], "600 K": [0.41, 0.41, 0.41, 0.44], "900 K": [0.41, 0.41, 0.41, 0.45]}, "seebeck_mass_in_electron_masses": {"300 K": [1.4, 1.4, 1.4, 0.49], "600 K": [1.2, 1.2, 1.1, 0.5], "900 K": [1.0, 1.0, 0.96, 0.52]}, "highest_power_factor_over_relaxation_time_1e10_W_per_m_K2_s": {"300 K": 17, "600 K": 32, "900 K": 43}, "doping_at_that_power_factor_per_cm3": {"300 K": 1e+20, "600 K": 2e+20, "900 K": 2e+20}, "seebeck_coefficient_at_that_power_factor_microvolt_per_K": {"300 K": -155, "600 K": -171, "900 K": -175}, "gap_of_these_bands_eV": 1.35}, "structure": {"cell": {"a": 11.375, "b": 4.106, "c": 10.528, "beta": 103.53}, "sites": [["Sb", "4i", 0.1144, 0, 0.3786], ["Sb", "4i", 0.2009, 0, 0.8713], ["O", "4i", 0.2587, 0, 0.0677], ["Se", "4i", 0.3462, 0, 0.413], ["Se", "4i", 0.413, 0, 0.8119]], "relaxed_in": "r²SCAN+rVV10", "starting_structure": "a calculated one, made by putting other elements into a structure from the Materials Project or the Crystallography Open Database and relaxing it with the learned potential PET-OMat"}, "ground_state": {"method": "r²SCAN+rVV10", "program": "dft", "energy_above_hull_meV_per_atom": 6, "magnetic_order": "none"}, "notes_on_the_results": {"notes": ["The bands are r²SCAN's, corrected by a fit to HSE06's own levels at 39 k-points. Near the edges the fit misses a point that is left out of it by about 4 meV, on average.", "The bands have a gap of 1.35 eV, against a gap of 1.05 eV in r²SCAN with spin–orbit coupling.", "Within 0.3 eV of their bottom, the conduction bands have minima at the zone-boundary point k = (1, 0, −0.5) (one valley). Here k is in the reciprocal axes of the conventional cell. Valleys with a barrier of under 15 meV between them count as one. Where two bands cross, the interpolation can make the crossing look like a valley.", "The sums count the calculated bands' states within 1.2 eV of the band edges, with BoltzTraP2's limit on the Fermi function's argument (fd._FD_XMAX) set to 60. For the second set, our script finds the mean squared velocity at each energy in bins of 0.005 meV, on up to eight randomly shifted k-meshes.", "BoltzTraP2 interpolated the bands from 1,522 k-points that symmetry leaves distinct, and misses further points near the edges by about 1 meV. The crystal's lattice planes lie up to 10.2 Å apart, so each k-point near a band edge was put on a line of 12 across the zone, at right angles to those planes. As a check, the sums were repeated with lines of half as many, and with a Fourier series that is smoother from one line to the next, each time with other random shifts. That changes the given tables of Seebeck coefficients and conductivities by 1% or less, with a coefficient's size taken as at least 86 μV/K and at most 500. The values along an axis are null wherever it conducts under 2% as well as the best, since the fit's errors of a few meV can exceed the bands' own dispersion along it.", "The undoped values hang on the gap, and the coefficient above all on the assumption that electrons and holes have the same relaxation time. At 900 K they hold only for a perfect crystal, since a real one's defects can outnumber so few carriers. At 300 and 600 K so few carriers cross the gap that they aren't given.", "The values without an axis are for grains of all orientations side by side. In so low a symmetry the axes are the conductivity's principal ones, which are found anew at each doping and temperature. It can conduct under 5% as well along the second and along the third as it does at best, so the coefficient there is of little use, and a few carriers of the other sign can set it."]}, "run_times": {"this_property": ["r²SCAN single point, 2 runs (10 atoms): 10 s (48 k-points) and 20 s (180 k-points) on 4 vCPUs (AMD EPYC).", "r²SCAN single point with band energies (10 atoms, 48 k-points, bands at 88 k-points): 10 s on 16 vCPUs (AMD EPYC).", "r²SCAN single point with band energies, 3 runs (10 atoms, 48 k-points): from 11 s (bands at 15 k-points) to 22 s (bands at 42 k-points) on 4 vCPUs (AMD EPYC), summing to 45 s.", "r²SCAN+SOC single point with band energies, 12 runs (10 atoms, 48 k-points): from 9 s (bands at 5 k-points) to 51 s (bands at 94 k-points) on 16 vCPUs, summing to 5.7 min.", "Gaussian-process model of a hybrid's correction to the bands, 3 runs: 4 to 5 s each on 4 vCPUs (AMD EPYC), summing to 13 s.", "HSE06+SOC single point with band energies, 3 runs (10 atoms, 25 k-points, light settings): from 88 s (bands at 12 k-points) to 2.1 min (bands at 9 k-points) on 16 vCPUs, summing to 5.5 min.", "r²SCAN+SOC single point with band energies, 8 runs (10 atoms, 48 k-points): from 29 s (bands at 97 k-points) to 54 s (bands at 98 k-points) on 16 vCPUs (Intel Xeon), summing to 4.9 min.", "BoltzTraP2, band interpolation and Boltzmann transport, 3 runs (10 atoms, 9 bands): from 42 s to 89 s (both of those: 1,522 irreducible k-points) on 4 vCPUs (AMD EPYC), summing to 3.4 min.", "BoltzTraP2, band interpolation and search for valleys (10 atoms, 9 bands, 747 irreducible k-points): 32 s on 4 vCPUs (AMD EPYC).", "Together these used 4.7 vCPU-hours."]}}